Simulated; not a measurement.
{"formula": "Gd2YIrAu2In3", "space_group": "Amm2", "property": "orbital make-up of the electronic states", "method": {"name": "r²SCAN, with Löwdin's projections of the states", "program": "our DFT code", "known_error": "In our tests on 61 crystals, our DFT code and VASP agreed within 0.05 eV on a centre and 1 point on a share nine times in ten, but another choice of orbitals often changes a share by 10 to 60% of itself, and typically moves a centre by 0.1 eV, or by 0.3 for an early metal's d and 0.7 for a metal's p."}, "notes": ["Our DFT code projects the states on free atoms' orbitals, made orthogonal by Löwdin's method, and our own script averages over energy, so counts and shares are approximate.", "A shell's centre is the mean energy of the middle 80% of its filled states, over all its element's atoms, and its marks are the means around their 10% and 90% points. Its count includes its share of the bonds, so a formally empty shell has one too.", "r²SCAN puts Gd's filled 4f states about 3 eV too high, and its empty ones too low.", "Energies are from the Fermi level, and states are counted down to −12 eV, or −17 for Gd 5d, Y 4d, In 5s and In 5p. A shell may have gaps between its marks, so its centre is a mean and needn't be a level. Weight in a distant band can pull a mark far out, and the centre too.", "Densities of states are of both spins, and are converged to about 5%, except beside narrow peaks and in dips. Those at the Fermi level are averaged over about 0.1 eV, so beside a steep edge they take in its tail.", "The rest of the states lies in shells that aren't named, such as most elements' outer s, or in no orbital, as between the atoms. Most metals' empty p shells aren't projected on, so their neighbours' counts and shares take in part of that weight.", "The d shells of Gd and Y are wide enough to take in part of the neighbours' states, so their weight in the filled states and at the Fermi level can be too high.", "The remaining notes are on the crystal's structure and ground state.", "r²SCAN can choose the wrong magnetic order in a metal."], "structure": {"cell": {"a": 4.005, "b": 13.252, "c": 7.673}, "sites": [["Gd", "4d", 0, 0.1993, 0], ["Y", "2a", 0, 0, 0.4028], ["Ir", "2a", 0, 0, 0.8026], ["Au", "4e", 0.5, 0.1662, 0.3014], ["In", "2b", 0.5, 0, 0.0536], ["In", "4e", 0.5, 0.1252, 0.6746]], "relaxed_in": "r²SCAN", "starting_structure": "a calculated one from the Open Quantum Materials Database"}, "values": {"filled_shells": {"Gd 5d": {"electrons_per_atom": 2.1, "centre_eV": -2.46, "lower_mark_eV": -6.0, "upper_mark_eV": -0.2}, "Gd 4f": {"electrons_per_atom": 7.1, "centre_eV": -5.48, "lower_mark_eV": -5.6, "upper_mark_eV": -5.2}, "Y 4d": {"electrons_per_atom": 2.0, "centre_eV": -2.39, "lower_mark_eV": -6.0, "upper_mark_eV": -0.2}, "Ir 5d": {"electrons_per_atom": 8.1, "centre_eV": -2.31, "lower_mark_eV": -3.8, "upper_mark_eV": -1.0}, "Au 5d": {"electrons_per_atom": 9.5, "centre_eV": -5.1, "lower_mark_eV": -5.7, "upper_mark_eV": -4.3}, "In 5s": {"electrons_per_atom": 1.2, "centre_eV": -5.86, "lower_mark_eV": -8.0, "upper_mark_eV": -2.1}, "In 5p": {"electrons_per_atom": 2.3, "centre_eV": -2.63, "lower_mark_eV": -6.1, "upper_mark_eV": -0.3}}, "states_at_the_fermi_level_per_eV_per_atom": 0.57, "mean_states_per_eV_per_atom_in_ranges_from_the_fermi_level": {"−1.5 to 0 eV": 0.59, "−0.3 to 0 eV": 0.76, "0 to 0.3 eV": 0.48, "0 to 1.5 eV": 0.51}, "shares_at_the_fermi_level_percent": {"In 5p": 32, "Gd 5d": 27, "Y 4d": 15, "Ir 5d": 9, "Au 5d": 2, "Gd 4f": 1, "In 5s": 1, "the rest": 13}, "states_at_the_fermi_level_per_eV_per_atom_of_its_element": {"Gd 5d": 0.68, "Gd 4f": 0.038, "Y 4d": 0.74, "Ir 5d": 0.45, "Au 5d": 0.059, "In 5s": 0.025, "In 5p": 0.54}}, "ground_state": {"method": "r²SCAN", "program": "our DFT code", "energy_above_hull_meV_per_atom": 0, "magnetic_order": "antiferromagnetic"}, "notes_on_the_results": {"notes": ["Within 1.5 eV of the Fermi level the density of states, per eV and atom and averaged over about 0.1 eV, is highest (1.91) at the upper end of that range. Within 1.5 eV of the Fermi level it is lowest (0.34) at +0.65 eV.", "These states are calculated without spin–orbit coupling, which would split Au 5d, Gd 4f, In 5p and Ir 5d."]}, "run_times": {"this_property": ["Our DFT code, r²SCAN single point with density of states (18 atoms, 6×6×6 k-mesh, 10×10×10 k-mesh for the density of states, spin-polarised): 8.0 min on 16 vCPUs (Intel Xeon)."]}}